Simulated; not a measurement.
{"formula": "CdS", "space_group": "P6_3mc", "property": "point defect", "of": {"defect": "Y on Cd's site", "site": ["Cd", "2a", 0, 0, 0]}, "method": {"name": "DD-RSH-CAM supercell at one k-point, with the atoms held where r²SCAN+rVV10 left them after a search in PBEsol, and corrected for its size", "program": "VASP 6.6.1, with our DFT code for the band gap and the permittivities, and pydefect 0.10.1 for the correction", "known_error": "Seventeen donors' levels were 0.19 eV from measured ones on average, but the six deeper than 0.1 eV were 0.4 off and the worst 1.7."}, "notes": ["Charges from +1 to −1 were calculated, in a supercell of 56 atoms whose images lie 11.0 Å apart. There, at one mean-value k-point, away from Γ, VASP relaxed eleven defect structures with PBEsol, and then, with r²SCAN+rVV10, the best at each charge that the defect held. A relaxation stops, often at its first step in the second functional, once it is predicted to gain under 4 meV more in the first or 8 meV in the second, and that gain is counted. One that runs out of steps may have up to 50 meV left. The size correction (after Kumagai and Oba) uses a static permittivity of 8.7 to 9.0 by axis. Of two sites it is on the one that is lowest at a charge of +1, by 0.02 eV in PBEsol. Its other charges were started only there, and on another site its levels may differ.", "Only the nearest neighbours are listed, so longer bonds may be left out.", "A shallow level's depth isn't the hybrid's own, since the model takes its mass and permittivity from the study in r²SCAN.", "The remaining notes are on the crystal's structure and ground state.", "A crystal with this formula and space group has been made, but this one began from another, predicted structure, and needn't have the same arrangement of atoms.", "The gap in r²SCAN+rVV10 is typically 20 to 30% too narrow, by our tests."], "caution": "Some of these results are doubtful; see the notes after them.", "values": {"host_band_gap_eV": 2.77, "stable_charges": [1, 0], "transition_levels": [{"charges": "+1/0", "above_valence_band_eV": 2.74, "below_conduction_band_eV": 0.03, "kind": "shallow donor"}]}, "structure": {"cell": {"a": 4.141, "c": 13.489}, "sites": [["Cd", "2a", 0, 0, 0], ["Cd", "2b", "1/3", "2/3", 0.2502], ["S", "2a", 0, 0, 0.188], ["S", "2b", "1/3", "2/3", 0.4382]], "relaxed_in": "r²SCAN+rVV10", "starting_structure": "a calculated one from the Alexandria database"}, "ground_state": {"method": "r²SCAN+rVV10", "program": "our DFT code", "energy_above_hull_meV_per_atom": 0, "magnetic_order": "none"}, "notes_on_the_results": {"notes": ["VASP then ran DD-RSH-CAM on two of the defect's structures and on the perfect cell, with the atoms held. Those are the states that were stable in r²SCAN or might become so, and the hybrid hasn't tested any other charge. The valence-band top is the perfect cell's highest level, moved by r²SCAN's step from its k-point to the true top, and the gap of 2.8 eV is DD-RSH-CAM's by our DFT code. DD-RSH-CAM's share of exact exchange falls from 100% at short range to 18% at long range, which is the inverse of the crystal's electronic permittivity, and is half way between at 0.4 Å.", "As the Fermi level rises through the gap, the defect's charge goes from +1 to 0. (+1/0) is shallow: no deeper state of its electron was found, and a hydrogen-like model with a calculated band mass of 0.16 free-electron masses binds it by roughly 0.029 eV. No negative state was found to be stable in the gap.", "Counting from the valence-band top, the study from r²SCAN+rVV10's energies, in HSE06's gap of 2.2 eV, has (+1/0) shallow, about 0.029 eV from the conduction-band bottom by a hydrogen-like model.", "At a charge of +1, it has 4 S at 2.60 Å, where Cd had 4 S at 2.53 Å.", "In DD-RSH-CAM some of the charge is in a band at a charge of 0, so that state is left out.", "At a charge of −1 the extra electrons spread widely from each of the search's usual starting structures that settled in PBEsol, whose conduction band lies too low. So four distorted starting structures were relaxed again at a k-point where that band lies 0.94 eV higher. The lowest structure that kept those electrons localised gave no such state back at the usual k-point, with its atoms held. A DX centre isn't ruled out.", "These further numbers aren't settled. A state at a charge of 0 isn't counted, since some of the charge is in a band. If it is counted, then by DD-RSH-CAM's own states, at +1 and 0, (+1/0) lies 0.51 eV inside the conduction band. The energy of so spread an electron depends on the cell. At its one k-point, the perfect crystal's lowest empty level lies 1.00 eV above the conduction-band bottom, and the electron gains up to 0.30 eV by exchange with itself."]}, "run_times": {"this_property": ["Our DFT code, r²SCAN DFPT permittivity and Born charges with their ground state (8 atoms, 98 k-points, 300-point k-mesh for the density and further k-points of its own for the field's response): 57 s on 4 vCPUs (AMD EPYC).", "Our DFT code, RPA@r²SCAN dielectric matrix at one q-point with its ground state (8 atoms, 4 k-points, 836 empty bands, 150 eV screening cutoff): 11 s on 16 vCPUs (AMD EPYC).", "Our DFT code, DD-RSH-CAM single point (8 atoms, 72 k-points): 35 s on 16 vCPUs (AMD EPYC).", "Our DFT code, r²SCAN single point, 2 runs (8 atoms): 5 s (72 k-points) and 13 s (243 k-points) on 4 vCPUs (AMD EPYC).", "Our DFT code, r²SCAN single point with band energies, 3 runs (8 atoms): from 8 s (72 k-points, bands at 46 k-points) to 10 s (147 k-points, bands at 4 k-points) on 4 vCPUs (AMD EPYC), summing to 27 s.", "Our DFT code, HSE06 single point (8 atoms, 72 k-points): 27 s on 16 vCPUs (AMD EPYC).", "Our DFT code, r²SCAN DFPT Γ-point phonons, permittivity and Born charges with their ground state (8 atoms, 98 k-points, 300-point k-mesh for the density and further k-points of its own for the field's response): 65 s on 16 vCPUs (AMD EPYC).", "pydefect, finite-size charge corrections, 12 runs: 2 to 3 s each on 4 vCPUs, summing to 30 s.", "Its runs, timed or not, include those on the perfect crystal, and the semilocal search for the defect's structures."]}}